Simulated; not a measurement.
{"material": "anatase TiO₂ with 4 In for Ti and 4 Ta for Ti in 8 formula units, in the lowest arrangement found, stress-free", "wanted": "its permittivity, soft modes and gap, as a capacitor's dielectric", "series": ["anatase TiO₂ with 4 M for Ti and 4 Ta for Ti in 8 formula units, in the lowest arrangement found, stress-free: M changes", "anatase TiO₂ with 4 In for Ti in 8 formula units, made neutral, in the lowest arrangement found, stress-free: what makes it neutral changes", "anatase TiO₂ with 4 In for Ti and 4 M for Ti in 8 formula units, in the lowest arrangement found, stress-free: M changes", "anatase TiO₂ with n times 1 In for Ti and 1 Ta for Ti, in the lowest arrangement found, stress-free: the share changes"], "method": "Plane-wave PAW DFT in VASP 6.6.1 (a patched build, r10), at 0 K and without spin, in a neutral periodic cell, In₄Ta₄O₁₆. It has a cutoff of 600 eV, mostly the GW potentials, a correction for Pulay stress, and 8 k-points, moved a quarter of a step off Γ. The learned potential PET-MAD relaxed all 6 distinct arrangements of the added and missing atoms. It then searched for distortions from 190 shaken starts, and PBEsol relaxed its lowest 2 minima and went on from the lowest. The arrangements had two searches, of which the second and longer favoured symmetric ones, and replaced the first only if PBEsol put it 3 meV per formula unit lower. As the cell repeats, its added In and Ta atoms form an endless network of sites under 4 Å apart. Each functional relaxed the atoms and the lattice itself, and went on downhill wherever a vibration at Γ was unstable, alone or with a strain, whose stiffness was taken from the learned potential. So only distortions with this cell's period were tried. Force constants are by central differences: along all 69 directions in PBEsol, and along the soft and polar ones (13 in r²SCAN+rVV10 and 13 in the LDA) in the others, with PBEsol's between the rest. Optical permittivities and Born charges are by perturbation theory, which VASP doesn't have for meta-GGAs. So each permittivity that is labelled r²SCAN+rVV10 has that functional's structure and forces, but PBEsol's optical part and Born charges on that structure. For fields of 1 MV/cm, the atoms are relaxed at fixed strain under the field's forces on their zero-field Born charges, with the symmetry that the field leaves. Gaps are on a finer mesh through Γ. A hybrid's is for the r²SCAN+rVV10 structure, as PBEsol's gap there plus the hybrid's change from it on a coarse mesh. The dielectric-dependent hybrid is PBE0 with its share of exact exchange set to 1 over PBEsol's mean optical permittivity there.", "definitions": "Permittivities are relative and at fixed strain, for one domain with classical ions at 0 K, and have no part from moving walls, hopping defects or carriers. a, b and c are the conventional axes of the ideal anatase structure, as this cell deforms them. Where it shears them, values along a, b and c are along the three perpendicular directions that lie nearest to them. A mean is a third of the trace. A numerical range is for every force constant being 0.1 eV/Å² stiffer or softer, and a permittivity is given as over a value where a direction that carries a dipole is too flat to resolve. The permittivity between two fields is the change in electric displacement over the change in field, each applied to the relaxed cell. An axis's soft mode is the lowest transverse vibration that gives at least a tenth of the ions' permittivity along it, or else the one that gives most. Where several give about a tenth, a slight change in the forces can change which that is. A negative frequency is an imaginary one. A polar distortion is one that allows a polarisation which the ions on their ideal sites wouldn't, and may be only a dopant's off-centring. Shifts are from the nearest ideal sites, less the anions' mean shift. Their polarisation has no part from the electrons, and includes that of the atoms that move around a dopant or vacancy, which isn't ferroelectricity. Space groups hold within 0.012 Å, and coordinations are Hoppe's effective ones. A cell's framework is the bonds of the cations on Ti's sites, up to 1.3 times each one's mean length. The cell counts as its phase while it keeps most of the ideal framework's bonds, gains few others, and keeps roughly its shape, so it may be tilted, distorted, or rebuilt around a dopant.", "known_errors": ["Against measurements, where the first method is judged by marks that were set beforehand. In these checks alone, a cell with any polar distortion counts as having a 1/ε of 0, since none of the measured crystals is ferroelectric.", "1/ε of rutile, anatase, SnO₂ and GeO₂ at room temperature, in r²SCAN+rVV10, PBEsol and the LDA: 7 values are off by a mean 27%, 31% and 21%, or with signs −23%, −31% and −19% (mark 20%). That misses.", "1/ε of rutile, titanates and BaZrO₃ under 50 K, in r²SCAN+rVV10, PBEsol and the LDA: 6 values are off by a mean 32%, 49% and 31%, or with signs −27%, −49% and −2.7% (mark 20%). That misses.", "1/ε between undoped oxides or their axes, in r²SCAN+rVV10, PBEsol and the LDA: 20 changes are off by 23%, 24% and 26% of their mean size (mark 50%); the sign is right in 20, 20 and 20 of 20 (mark 80%). That passes. Scored again afterwards, with each polar cell's own permittivity: 20 changes are off by 24%, 26% and 26% of their mean size; the sign is right in 20, 19 and 20 of 20.", "1/ε with doping or alloying, in rutile, perovskites and MgO, where Al in rutile has only a sign, in r²SCAN+rVV10, PBEsol and the LDA: 7 changes are off by 132%, 122% and 136% of their mean size (mark 50%); the sign is right in 8, 5 and 7 of 10 (mark 80%). That misses. Scored again afterwards, with each polar cell's own permittivity: 7 changes are off by 62%, 72% and 63% of their mean size; the sign is right in 8, 6 and 7 of 10.", "SrTiO₃'s permittivity between ±1 MV/cm at room temperature, from a fit that is probably extrapolated, and which of two directions in rutile a field lowers more, in r²SCAN+rVV10, PBEsol and the LDA: 1 value is off by 39%, 54% and 17%, or with signs 39%, 54% and 17% (mark 30%); the sign is right in 1, 1 and 1 of 1 (mark 100%). That misses.", "Undoped oxides' soft modes at room temperature, in r²SCAN+rVV10, PBEsol and the LDA: 11 values are off by a mean 17%, 27% and 15%, or with signs −14%, −27% and −9% (mark 15%). That misses.", "Undoped oxides' lattice constants at room temperature, in r²SCAN+rVV10, PBEsol and the LDA: 12 values are off by a mean 0.2%, 0.3% and 1.2%, or with signs −0.2%, −0.3% and −1.2% (mark 0.5%). That passes.", "Undoped oxides' optical permittivity, which for the first method is PBEsol's on its structure, in r²SCAN+rVV10, PBEsol and the LDA: 7 values are off by a mean 15%, 16% and 15%, or with signs 15%, 16% and 15% (mark 10%). That misses.", "Undoped oxides' gaps, mostly optical ones, in HSE06, the dielectric-dependent hybrid, r²SCAN+rVV10, PBEsol and the LDA: 18 values are off by a mean 8%, 6%, 29%, 42% and 40%, or with signs −2.6%, 3.0%, −29%, −42% and −40% (mark 10%); 11 changes are off by 38%, 20%, 38%, 48% and 43% of their mean size (mark 50%); the sign is right in 10, 11, 10, 9 and 10 of 11 (mark 80%). That passes.", "A ferroelectric cell's permittivity is that of one frozen domain. So a dopant or strain that makes it more polar can lower it here, and yet raise it at room temperature, by bringing the Curie point nearer. No such permittivity has a check against measurements.", "A finer k-mesh moved a soft mode's force constant by up to 0.1 eV/Å² in rutile, anatase and SrTiO₃, which is about 3% of a permittivity of 100, and 30% of one of 1,000. Equivalent axes can differ by as much. Four cases were repeated whole on finer meshes, which moved their gaps by under 1%.", "In the first 63 repeats in Quantum ESPRESSO, with other potentials, PBEsol's 1/ε differed by a median 3%. Soft crystals differed more: KTaO₃'s permittivity was about 330 here and 2,500 there, and BaO's 109 and 75.", "A doped cell is one arrangement, and not an average over them. So the arrangement, and the cell's shape, can decide the sign of a change, and of a trend with the share.", "The learned potential slightly favours polar forms. Of the first 135 cells that were searched again from another seed, two ended lower, by 1 and 4 meV per formula unit. "], "static_permittivity_along_a_b_c": {"r²SCAN+rVV10": [12.2, 12.2, 11.3], "PBEsol": [12.7, 12.7, 11.4], "LDA": [12.1, 12.1, 11.0]}, "mean_static_permittivity": {"r²SCAN+rVV10": 11.9, "PBEsol": 12.2, "LDA": 11.7}, "principal_static_permittivities": {"r²SCAN+rVV10": [10.6, 11.9, 13.3], "PBEsol": [10.7, 12.4, 13.6], "LDA": [10.3, 11.8, 13.0]}, "optical_permittivity_along_a_b_c": {"PBEsol on the r²SCAN+rVV10 structure": [4.39, 4.39, 4.39], "PBEsol": [4.38, 4.38, 4.4], "LDA": [4.37, 4.37, 4.39]}, "along b (the most polarisable axis in PBEsol)": {"static_permittivity's_numerical_range": {"r²SCAN+rVV10": [12.2, 12.3], "PBEsol": [12.6, 12.7], "LDA": [12.0, 12.1]}, "permittivity_between_fields_of_±1_MV_per_cm": {"r²SCAN+rVV10": 12.2, "PBEsol": 12.7, "LDA": 12.1}, "polarisation_gained_in_each_field_uC_per_cm2": {"r²SCAN+rVV10": [1.0, 1.0], "PBEsol": [1.03, 1.03], "LDA": [0.98, 0.98]}, "energy_stored_in_each_field_J_per_cm3": {"r²SCAN+rVV10": [0.5, 0.5], "PBEsol": [0.52, 0.52], "LDA": [0.49, 0.49]}}, "soft_mode_along_a_b_c_per_cm": {"r²SCAN+rVV10": [217, 217, 280], "PBEsol": [208, 208, 270], "LDA": [215, 215, 275]}, "its_share_of_the_ions'_permittivity": {"r²SCAN+rVV10": [0.12, 0.12, 0.14], "PBEsol": [0.13, 0.13, 0.12], "LDA": [0.12, 0.12, 0.11]}, "the_cell's_lowest_and_highest_optical_vibration_per_cm": {"PBEsol": [36, 807]}, "gap_eV": {"r²SCAN+rVV10": 4.24, "PBEsol": 3.63, "LDA": 3.67, "HSE06": 5.32, "dielectric-dependent hybrid": 5.87}, "dielectric-dependent_hybrid's_share_of_exact_exchange": 0.228, "space_group": {"r²SCAN+rVV10": "P2/c", "PBEsol": "P2/c", "LDA": "P2/c"}, "a_b_c_A": {"r²SCAN+rVV10": [3.959, 3.959, 10.507], "PBEsol": [3.96, 3.96, 10.58], "LDA": [3.924, 3.924, 10.528]}, "angles_deg": {"r²SCAN+rVV10": [90.6, 90.6, 90.1], "PBEsol": [90.5, 90.5, 90.1], "LDA": [90.4, 90.4, 90.0]}, "volume_per_formula_unit_A3": {"r²SCAN+rVV10": 41.16, "PBEsol": 41.47, "LDA": 40.53}, "what_explains_them_in_r²SCAN+rVV10": {"by_element": {"In": {"mean_bond_A": 2.145, "shortest_bond_A": 2.128, "coordination": 6.0, "largest_shift_A": 0.01, "mean_PBEsol_born_charge_along_a_b_c_e": [3.89, 3.89, 3.51]}, "Ta": {"mean_bond_A": 1.981, "shortest_bond_A": 1.922, "coordination": 5.8, "largest_shift_A": 0.02, "mean_PBEsol_born_charge_along_a_b_c_e": [5.73, 5.73, 5.72]}, "O": {"largest_shift_A": 0.14, "mean_PBEsol_born_charge_along_a_b_c_e": [-2.4, -2.4, -2.31]}}, "framework's_bonds": {"ideal": 48, "lost": 0, "new": 0}, "valence_edge": {"over_the_mean_potential_at_the_oxygen_cores_eV": 122.02, "elements'_shares": {"O": 0.96}}, "conduction_edge": {"over_the_mean_potential_at_the_oxygen_cores_eV": 126.26, "elements'_shares": {"Ta": 0.62, "In": 0.31, "O": 0.07}}}, "changes": {"from": "anatase TiO₂, stress-free", "1000 over the mean static permittivity": {"r²SCAN+rVV10": 62.9, "PBEsol": 62.4, "LDA": 63.1, "methods_agree_on_the_sign": "yes"}, "the permittivity between fields of ±1 MV/cm along the most polarisable axis": {"r²SCAN+rVV10": -45.1, "PBEsol": -49.9, "LDA": -41.0, "methods_agree_on_the_sign": "yes"}, "the gap, in eV": {"r²SCAN+rVV10": 1.69, "PBEsol": 1.49, "LDA": 1.56, "HSE06": 1.63, "dielectric-dependent hybrid": 2.37, "methods_agree_on_the_sign": "yes"}}, "r²SCAN+rVV10_structure": {"cell_A": [[3.955, 3.955, -0.045], [3.962, -3.962, 0.0], [0.053, 0.053, -10.506]], "fractional_positions": {"In": "0.0000 0.4978 0.5000; 0.2500 0.2522 0.2500; 0.7500 0.2522 0.7500; 0.5000 0.4978 0.0000", "Ta": "0.5000 0.0034 0.5000; 0.0000 0.0034 0.0000; 0.2500 0.7466 0.7500; 0.7500 0.7466 0.2500", "O": "0.9908 0.5183 0.2950; 0.0092 0.5183 0.7050; 0.0143 0.9933 0.8028; 0.5143 0.9933 0.3028; 0.2408 0.2317 0.0450; 0.2592 0.2317 0.4550; 0.4857 0.9933 0.6972; 0.9857 0.9933 0.1972; 0.2643 0.7567 0.5528; 0.2357 0.7567 0.9472; 0.4908 0.5183 0.7950; 0.7408 0.2317 0.5450; 0.7643 0.7567 0.0528; 0.7357 0.7567 0.4472; 0.7592 0.2317 0.9550; 0.5092 0.5183 0.2050"}}, "run_times": ["a search with the learned potential PET-MAD (24 atoms): 105 s on 16 vCPUs (AMD EPYC).", "a search with the learned potential PET-MAD (24 atoms): 223 s on 32 vCPUs (AMD EPYC).", "PBEsol relaxation in VASP, 3 runs (24 atoms): 252 to 402 s each on 16 vCPUs (AMD EPYC).", "PBEsol forces on displaced atoms in VASP (24 atoms): 1,531 s on 16 vCPUs (AMD EPYC).", "r²SCAN+rVV10 relaxation in VASP, 2 runs (24 atoms): 617 to 1,359 s each on 16 vCPUs (AMD EPYC).", "PBEsol permittivity and Born charges by perturbation theory in VASP, 2 runs (24 atoms): 778 to 819 s each on 16 vCPUs (AMD EPYC).", "r²SCAN+rVV10 forces on displaced atoms in VASP, 2 runs (24 atoms): 729 to 881 s each on 16 vCPUs (AMD EPYC).", "r²SCAN+rVV10 relaxation under constant forces in VASP (24 atoms): 1,338 s on 16 vCPUs (AMD EPYC).", "r²SCAN+rVV10 levels on a fine mesh in VASP (24 atoms): 649 s on 16 vCPUs (AMD EPYC).", "PBEsol relaxation under constant forces in VASP (24 atoms): 244 s on 16 vCPUs (AMD EPYC).", "PBEsol levels on a fine mesh in VASP, 2 runs (24 atoms): 213 to 219 s each on 16 vCPUs (Intel Xeon).", "LDA relaxation in VASP (24 atoms): 217 s on 16 vCPUs (AMD EPYC).", "LDA forces on displaced atoms in VASP (24 atoms): 608 s on 16 vCPUs (AMD EPYC).", "LDA permittivity and Born charges by perturbation theory in VASP (24 atoms): 1,457 s on 16 vCPUs (AMD EPYC).", "LDA relaxation under constant forces in VASP (24 atoms): 112 s on 16 vCPUs (AMD EPYC).", "LDA levels on a fine mesh in VASP (24 atoms): 407 s on 16 vCPUs (AMD EPYC).", "HSE06 single point in VASP (24 atoms): 1,179 s on 32 vCPUs (Intel Xeon).", "dielectric-dependent hybrid single point in VASP (24 atoms): 1,793 s on 32 vCPUs (AMD EPYC)."]}